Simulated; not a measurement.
{"formula": "Ag2RuO4", "space_group": "Pnma", "property": "a calculation that gave no result", "of": {"calculation": "magnetocrystalline anisotropy", "settings": {"functional": "r2SCAN", "self-consistent": false}}, "method": {"name": "magnetocrystalline anisotropy, for the crystal as relaxed in r²SCAN", "program": "dft"}, "notes": ["The remaining notes are on the crystal's structure and ground state.", "r²SCAN can choose the wrong magnetic order, or give one to a crystal that really has none."], "caution": "The crystal's structure or ground state is in some doubt; see the notes after the results.", "structure": {"cell": {"a": 7.074, "b": 9.338, "c": 5.492}, "sites": [["Ag", "8d", 0.0372, 0.0764, 0.2237], ["Ru", "4c", 0.2543, 0.25, 0.7527], ["O", "4c", 0.0032, 0.25, 0.9185], ["O", "4c", 0.3531, 0.25, 0.0475], ["O", "8d", 0.2049, 0.0804, 0.6141]], "relaxed_in": "r²SCAN", "starting_structure": "a calculated one from the Open Quantum Materials Database"}, "ground_state": {"method": "r²SCAN", "program": "dft", "energy_above_hull_meV_per_atom": 0, "magnetic_order": "antiferromagnetic"}, "notes_on_the_results": {"notes": ["The anisotropy is not settled, since the spins' response to spin–orbit coupling could not be solved in second variation. Self-consistent runs, which don't need that response, weren't made.", "The remaining notes are on the crystal's structure and ground state.", "Without a U, the gap in r²SCAN of a compound with moments on an open d shell can be several times too narrow.", "The ground state leaves out spin–orbit coupling, which is strong on Ru, and can change or remove the moments, and with them the order and any gap."]}, "run_times": {"this_calculation": ["r²SCAN single point with force-theorem magnetic anisotropy, stopped by an error (28 atoms, 54 k-points, spin-polarised): 1.9 min on 16 vCPUs (Intel Xeon).", "r²SCAN single point (28 atoms, 54 k-points, spin-polarised): 43 s on 16 vCPUs (Intel Xeon).", "pymatgen, Ewald sums of magnetic dipoles: 1 s on 4 vCPUs (AMD EPYC).", "Together these used 42 vCPU-minutes."]}}